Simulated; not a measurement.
{"formula": "Ba3TeO6", "space_group": "P2_1/c", "property": "band gap under pressure", "method": {"name": "r²SCAN, from cells of slightly less and more volume with the shape and atoms relaxed, at 0 K", "program": "dft", "known_error": "In our tests of r²SCAN on nine mostly stiff crystals without moments, the gap's dE/d ln V was on average 1.0 eV from the measured one and its dE/dP 7 meV per GPa, though a soft crystal's error per GPa can be many times that."}, "notes": ["The slopes leave out spin–orbit coupling, which can change them.", "The remaining notes are on the crystal's structure and ground state.", "The gap in r²SCAN is typically 20 to 30% too narrow, by our tests."], "caution": "The crystal's structure or ground state is in some doubt; see the notes after the results.", "values": {"gap_slope_with_pressure_meV_per_GPa": 42.4, "gap_slope_with_log_volume_eV": -4.21, "least_direct_gap_slope_with_log_volume_eV": -5.53, "hydrostatic_bulk_modulus_GPa": 99.4}, "structure": {"cell": {"a": 6.24, "b": 6.228, "c": 10.688, "beta": 124.61}, "sites": [["Ba", "2a", 0, 0, 0], ["Ba", "4e", 0.261, 0.0271, 0.7519], ["Te", "2d", 0.5, 0, 0.5], ["O", "4e", 0.2069, 0.0246, 0.2887], ["O", "4e", 0.3008, 0.69, 0.0411], ["O", "4e", 0.3692, 0.2454, 0.5502]], "relaxed_in": "r²SCAN", "starting_structure": "a calculated one from the Alexandria database"}, "ground_state": {"method": "r²SCAN", "program": "dft", "energy_above_hull_meV_per_atom": 16, "band_gap_eV": 4.11, "band_gap_with_spin_orbit_eV": 4.12, "magnetic_order": "none"}, "notes_on_the_results": {"notes": ["With 2% less and more volume (steps of 0.02 in ln V), and the shape and atoms relaxed, the pressure changes by +2.08 and −1.90 GPa, which is a bulk modulus of 99.4 GPa. Each 1% of volume changes a by 0.20%, b by 0.45% and c by 0.32%, and the angles too.", "The r²SCAN gap changes by +84 meV when squeezed and by −85 meV when stretched, so dE/d ln V is −4.21 eV and dE/dP is 42.4 meV per GPa.", "The least direct gap changes by +112 meV when squeezed and by −109 meV when stretched, so its dE/d ln V is −5.53 eV and its dE/dP is 55.6 meV per GPa.", "The remaining notes are on the crystal's structure and ground state.", "The crystal lies 16 meV per atom above another structure of this formula, one built by analogy with a form of Sr₃TeO₆, in space group P-1."]}, "run_times": {"this_property": ["r²SCAN relaxation in a fixed cell, 9 runs (20 atoms, 120 k-points): from 10 s (1 step) to 50 s (4 steps) on 16 vCPUs, summing to 4.0 min.", "r²SCAN single point with band energies, 3 runs (20 atoms, 36 k-points, bands at 50 k-points): 5 to 11 s each on 16 vCPUs, summing to 21 s.", "Together these used 69 vCPU-minutes."]}}